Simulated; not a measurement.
{"formula": "C9H14N4NiS4", "space_group": "P-1", "property": "spin–orbit splittings at the band edges", "method": {"name": "r²SCAN with spin–orbit coupling", "program": "dft", "known_error": "In our tests on 11 semiconductors with no atom heavier than tellurium, r²SCAN's split-off energies were typically 5% under the measured ones (in Carrier and Wei, arXiv:cond-mat/0403409), while its gaps are usually too narrow, and its spin splittings have had only one test against measurement (Sakano et al., arXiv:1205.3005)."}, "notes": ["The bands, and so the gap, were made self-consistent with spin–orbit coupling, with no atom moved.", "The crystal has an inversion, which with time reversal keeps every level twofold, so no band's spins are split.", "Coordinates of k are in the reciprocal axes of the conventional cell.", "The remaining notes are on the crystal's structure and ground state.", "In a crystal of molecules, the gap in r²SCAN+rVV10 was typically 35 to 45% narrower than by G₀W₀ in our tests."], "structure": {"cell": {"a": 7.554, "b": 8.694, "c": 11.064, "alpha": 105.37, "beta": 103.74, "gamma": 96.82}, "sites": [["Ni", "2i", 0.1689, 0.386, 0.4227], ["C", "2i", 0.0207, 0.7289, 0.2263], ["C", "2i", 0.0887, 0.7425, 0.8326], ["C", "2i", 0.1042, 0.6544, 0.3275], ["C", "2i", 0.2267, 0.7691, 0.4517], ["C", "2i", 0.2427, 0.0634, 0.9803], ["C", "2i", 0.3274, 0.7196, 0.5629], ["C", "2i", 0.3444, 0.4735, 0.0845], ["C", "2i", 0.4066, 0.3971, 0.6706], ["C", "2i", 0.4444, 0.855, 0.6787], ["N", "2i", 0.0591, 0.5866, 0.8124], ["N", "2i", 0.0665, 0.4988, 0.3084], ["N", "2i", 0.3147, 0.5686, 0.5604], ["N", "2i", 0.4225, 0.5479, 0.6743], ["H", "2i", 0.0395, 0.6666, 0.1321], ["H", "2i", 0.0827, 0.8573, 0.2547], ["H", "2i", 0.1026, 0.0885, 0.9687], ["H", "2i", 0.129, 0.2832, 0.7867], ["H", "2i", 0.1423, 0.855, 0.4899], ["H", "2i", 0.2482, 0.4151, 0.1257], ["H", "2i", 0.2678, 0.5034, -0.0005], ["H", "2i", 0.2987, 0.0891, 0.904], ["H", "2i", 0.332, 0.1386, 0.0756], ["H", "2i", 0.3304, 0.8469, 0.4277], ["H", "2i", 0.4028, 0.8492, 0.7656], ["H", "2i", 0.4304, 0.9721, 0.6629], ["H", "2i", 0.41, 0.1571, 0.3033], ["H", "2i", 0.4396, 0.3949, 0.0576], ["S", "2i", 0.0173, 0.1661, 0.2778], ["S", "2i", 0.2463, 0.8573, 0.9822], ["S", "2i", 0.2678, 0.2372, 0.5394], ["S", "2i", 0.4734, 0.6634, 0.2009]], "relaxed_in": "r²SCAN+rVV10", "starting_structure": "a measured one from the Crystallography Open Database"}, "values": {"r²SCAN_gap_without_the_coupling_eV": 2.07, "r²SCAN_gap_with_the_coupling_eV": 2.07, "valence_top_at": "near k = (0.5, 0.17, −0.33)", "conduction_bottom_at": "zone-boundary point k = (0, 0.5, −0.5)", "valence_spin_splitting_meV": 0, "valence_spin_splitting_coefficient_α_eV_Å": 0, "conduction_spin_splitting_meV": 0, "conduction_spin_splitting_coefficient_α_eV_Å": 0}, "ground_state": {"method": "r²SCAN+rVV10", "program": "dft", "energy_above_hull_meV_per_atom": 224, "magnetic_order": "none"}, "notes_on_the_results": {"notes": ["Without the coupling, neither edge is a threefold level that lies clear of the other bands, so no split-off energy is given.", "The remaining notes are on the crystal's structure and ground state.", "Its volume ends 5% smaller than in the measured structure from which it began. The calculation leaves out thermal and zero-point expansion."]}, "run_times": {"this_property": ["r²SCAN single point, 2 runs (64 atoms): 6 s (18 k-points) and 16 s (72 k-points) on 16 vCPUs (AMD EPYC).", "r²SCAN single point with band energies, 3 runs (64 atoms, 18 k-points): from 36 s (bands at 67 k-points) to 63 s (bands at 93 k-points) on 16 vCPUs (Intel Xeon), summing to 2.5 min.", "r²SCAN+SOC single point with band energies (64 atoms, 18 k-points, with a search for the band edges over many further k-points): 18 s on 16 vCPUs (AMD EPYC).", "Together these used 50 vCPU-minutes."]}}